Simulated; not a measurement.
{"material": "amorphous SiO₂/largely crystalline HfO₂ with an oxide layer of 50% Dy and 50% Ga", "family": "dipole layers between amorphous silica and largely crystalline hafnia", "design": {"dopant": "Ga", "codopant": "Dy", "share": 50}, "added_cations_1e14_per_cm2": {"Dy": 3.63, "Ga": 3.63}, "method": "Learned potentials made this structure. NEP89 quenched the two films, and PET-MAD relaxed them, and then, with every mass set to 25 u, melted the middle of the stack at 5000 K, held it at 3200 K for 4.5 ps, cooled it to 1400 K in 9 ps and then to 100 K, and relaxed it. r²SCAN in our DFT code at 500 eV (PAW, Γ point, dipole correction) then relaxed it for up to 12 steps, towards 0.12 eV/Å. Atoms tagged 0 stayed where the potentials put them, and those tagged 2 moved as one body. The undoped stacks' and crystalline oxides' values were calculated beforehand in our DFT code, with the same PAW files. A threshold shift is the vacuum step of a blank, which is the same stack with a layer of HfO₂, less this stack's. The learned potential is poor for open 4f shells, so it melted Y in place of Dy, and only the DFT relaxation tells the two apart. There Dy is trivalent, with its 4f electrons held in the core, so their levels are left out of the gap.", "check_against_measurements": "This method missed its check: for six elements, differences between mean shifts were 0.32 V off, where 0.25 was allowed and predicting no change gives 0.44. That supports a large change's direction, and not its size. The other quantities are unchecked. Measured with Dy alone, in other stacks: about −0.25 V from a 1 nm cap, of which an unknown share reached the interface (Van Elshocht et al., Journal of Vacuum Science and Technology B 27, 209, 2009). No measured shift was compared for Ga.", "limits": "There is no silicon channel, gate metal or fixed charge, and the layer was put at the interface by hand. The potentials have no explicit long-range electrostatics. PET-MAD's energies favour large dipoles more than r²SCAN's do, so it probably exaggerates differences between layers. The slab's free faces can set its gap. The melt's height is fixed by an assumed volume for each oxide, which the added thickness mostly repeats.", "note": "This is one small glass. Its step scatters from glass to glass by 0.6 to 1.2 V, depending on the layer, so only the mean of many is a prediction. A state's shares are as our DFT code divides it among the atoms, and another division would give other shares.", "caution": "Some of these results are doubtful; see the notes after them.", "zero_of_the_shifts": "The blank only adds HfO₂ to HfO₂, which should shift nothing, yet its vacuum step lies 0.26 ± 0.05 V from that of the stack with no layer, for an unknown cause. So the zero of these shifts is unsure by about that much, and those from the blank were mostly more negative than the measured ones. This layer's mean shift is negative from the blank and positive from the stack with no layer, so the calculation doesn't show which way it moves a threshold.", "threshold_shift_of_all_cells_V": {"mean": -0.204, "standard_error": 0.069, "cells": 127, "mean_from_the_stack_with_no_layer": 0.061}, "r2SCAN": {"vacuum_step_hafnia_less_silica_eV": 0.421, "slab_gap_eV": 3.635, "highest_filled_state_shares": {"O": 0.95, "Si": 0.0, "Hf": 0.05, "Dy": 0.0, "Ga": 0.0}, "lowest_empty_state_shares": {"O": 0.66, "Si": 0.27, "Hf": 0.0, "Dy": 0.05, "Ga": 0.02}, "threshold_shift_V": -2.212, "largest_force_left_eV_per_angstrom": 0.062, "dopants": {"Dy": {"effective_coordination_number": 5.96, "oxygen_bond_angstrom": 2.305, "share_of_its_oxygens_on_Si": 0.44, "share_of_its_oxygens_on_Hf": 0.56}, "Ga": {"effective_coordination_number": 3.82, "oxygen_bond_angstrom": 1.829, "share_of_its_oxygens_on_Si": 0.25, "share_of_its_oxygens_on_Hf": 0.5}}, "Si_O_Si_bridges": 42, "oxygens_on_one_Si": 11, "O_O_bonds": 0}, "structure_from_the_learned_potentials": {"cell_angstrom": [10.5, 10.5, 29.0], "elements": "O O Si O Si O Si O O O O Si O Si O O Si O O O O O O Si O O O O Si O O O Si Si Si O O Si O O Si O Si O O Si Si O O Si O Si Si O Si Si O O O O O O O O O O O Si O O Si Si Hf O O Hf O Hf Hf O O O O O O Hf O Hf O O O O O Hf Hf O Hf Hf O O Hf Hf O O Hf Hf Hf O O Hf O Hf O O O O O O Hf Hf O O O Hf O Hf O O O O O O O O O O O O Hf O O O Hf Hf Dy Ga O O O O O Dy Ga Ga O Dy O O Dy O O Ga O O", "tags": "11100011000100101010111111001111011110100100110001010000101110011011010122222211221222221121222212211121121121211122221212121121112111112112112111111111111111111111", "positions_angstrom": [[7.078, 3.2, 10.782], [6.134, 5.5, 10.368], [0.709, 6.031, 10.803], [10.055, 2.446, 9.062], [4.059, 4.326, 6.112], [10.076, 6.903, 7.904], [4.856, 6.511, 10.663], [8.993, 0.564, 10.376], [9.13, 8.247, 6.026], [6.52, 6.773, 7.867], [8.006, 0.011, 5.958], [7.076, 9.176, 12.969], [5.602, 4.932, 6.046], [1.937, 6.441, 5.804], [1.242, 7.387, 9.89], [5.473, 0.71, 6.695], [5.295, 4.318, 14.74], [7.048, 4.171, 8.099], [7.725, 7.804, 12.335], [9.766, 10.467, 7.81], [9.964, 8.917, 11.444], [0.449, 5.997, 14.888], [5.424, 7.852, 9.856], [2.986, 1.228, 9.571], [4.908, 3.368, 9.43], [9.656, 6.327, 11.183], [3.003, 5.303, 5.266], [2.064, 6.485, 7.43], [9.443, 10.472, 11.81], [8.032, 2.51, 12.984], [2.407, 2.97, 9.649], [6.001, 4.174, 13.247], [3.913, 1.186, 6.539], [8.837, 7.693, 11.191], [6.378, 4.07, 9.629], [6.026, 9.793, 11.881], [1.606, 5.922, 12.065], [9.46, 9.825, 6.32], [6.028, 5.484, 15.618], [7.665, 1.368, 8.152], [1.809, 9.397, 6.062], [8.159, 7.929, 9.753], [6.841, 5.403, 7.044], [6.835, 9.361, 8.071], [8.307, 10.264, 12.912], [0.669, 3.18, 10.016], [6.793, 7.977, 8.926], [0.389, 10.054, 5.537], [3.007, 0.001, 5.829], [4.895, 0.447, 11.831], [3.948, 2.685, 5.82], [3.572, 4.216, 9.155], [1.074, 7.456, 8.265], [0.328, 6.162, 5.499], [9.141, 1.09, 8.826], [9.542, 6.713, 6.377], [3.642, 10.317, 12.658], [3.537, 4.511, 7.593], [4.352, 0.808, 10.322], [5.49, 1.804, 12.439], [0.653, 4.775, 9.753], [3.166, 1.264, 7.984], [1.465, 8.93, 7.625], [0.578, 2.873, 11.572], [4.306, 6.885, 12.098], [2.218, 7.992, 5.3], [0.302, 0.549, 12.533], [6.649, 2.954, 12.368], [8.254, 5.712, 6.264], [1.777, 0.422, 10.173], [6.946, 0.243, 7.201], [0.872, 2.082, 12.994], [9.844, 8.79, 23.296], [2.841, 2.292, 21.727], [8.089, 4.696, 23.723], [8.093, 0.882, 22.208], [9.839, 2.294, 21.725], [4.592, 0.882, 22.211], [4.766, 4.922, 18.585], [8.004, 1.174, 20.063], [2.841, 7.54, 21.711], [1.092, 9.934, 23.728], [8.338, 8.895, 19.438], [8.095, 9.938, 23.729], [9.843, 5.013, 21.908], [6.343, 8.791, 23.3], [6.341, 10.267, 21.919], [1.094, 6.128, 22.191], [3.068, 6.203, 18.091], [6.598, 3.868, 18.454], [4.589, 9.938, 23.734], [4.739, 8.842, 19.781], [9.848, 7.54, 21.708], [2.843, 3.546, 23.309], [6.342, 3.549, 23.304], [8.09, 2.252, 23.68], [2.758, 2.35, 19.564], [9.841, 3.546, 23.307], [9.844, 10.267, 21.912], [6.146, 6.486, 17.967], [4.509, 10.256, 18.271], [6.108, 7.636, 15.998], [4.594, 2.25, 23.684], [3.322, 3.695, 17.791], [6.538, 7.869, 19.464], [1.092, 0.881, 22.207], [1.23, 10.013, 17.292], [1.186, 6.502, 19.973], [1.092, 7.492, 23.667], [9.822, 7.379, 19.549], [1.093, 4.69, 23.724], [1.476, 4.939, 18.088], [8.75, 3.946, 15.705], [2.881, 8.974, 18.05], [6.342, 5.014, 21.903], [8.095, 7.498, 23.662], [6.338, 2.293, 21.724], [2.844, 5.01, 21.91], [3.013, 7.611, 19.56], [8.093, 6.131, 22.189], [5.329, 2.878, 15.538], [4.594, 4.695, 23.725], [8.057, 6.368, 19.961], [2.842, 8.789, 23.299], [2.306, 2.183, 13.616], [9.765, 0.232, 19.521], [1.088, 2.247, 23.681], [4.602, 6.314, 20.087], [1.18, 3.739, 16.467], [5.969, 1.211, 17.932], [6.344, 7.543, 21.71], [8.148, 7.11, 16.117], [1.323, 3.726, 19.538], [4.152, 7.826, 15.25], [0.424, 9.03, 19.181], [1.093, 1.008, 20.128], [4.596, 7.497, 23.662], [4.604, 0.275, 15.877], [6.259, 2.248, 19.614], [2.842, 10.265, 21.915], [10.084, 6.06, 17.805], [4.563, 0.981, 20.023], [4.593, 6.129, 22.19], [3.417, 9.603, 14.628], [2.981, 2.407, 15.832], [9.982, 7.115, 16.009], [2.037, 0.175, 15.556], [10.357, 2.689, 14.133], [2.841, 1.088, 17.933], [3.7, 4.586, 14.666], [6.502, 8.873, 14.412], [2.816, 6.41, 13.787], [8.546, 2.368, 14.702], [0.005, 4.264, 15.198], [7.817, 1.036, 15.592], [7.886, 5.194, 17.286], [2.051, 8.492, 13.579], [3.602, 5.618, 9.931], [1.834, 9.216, 11.64], [5.994, 8.933, 17.551], [4.556, 3.503, 19.977], [6.148, 1.272, 16.09], [0.391, 8.571, 16.344], [10.196, 0.707, 17.728]]}, "structure_after_r2SCAN": {"cell_angstrom": [10.5, 10.5, 29.0], "elements": "O O Si O Si O Si O O O O Si O Si O O Si O O O O O O Si O O O O Si O O O Si Si Si O O Si O O Si O Si O O Si Si O O Si O Si Si O Si Si O O O O O O O O O O O Si O O Si Si Hf O O Hf O Hf Hf O O O O O O Hf O Hf O O O O O Hf Hf O Hf Hf O O Hf Hf O O Hf Hf Hf O O Hf O Hf O O O O O O Hf Hf O O O Hf O Hf O O O O O O O O O O O O Hf O O O Hf Hf Dy Ga O O O O O Dy Ga Ga O Dy O O Dy O O Ga O O", "tags": "11100011000100101010111111001111011110100100110001010000101110011011010122222211221222221121222212211121121121211122221212121121112111112112112111111111111111111111", "positions_angstrom": [[7.166, 3.165, 10.681], [6.152, 5.5, 10.361], [0.735, 5.985, 10.76], [10.055, 2.446, 9.062], [4.059, 4.326, 6.112], [10.076, 6.903, 7.904], [4.871, 6.51, 10.648], [9.016, 0.527, 10.351], [9.13, 8.247, 6.026], [6.52, 6.773, 7.867], [8.006, 0.011, 5.958], [7.102, 9.178, 12.808], [5.602, 4.932, 6.046], [1.937, 6.441, 5.804], [1.269, 7.365, 9.877], [5.473, 0.71, 6.695], [5.387, 4.286, 14.532], [7.048, 4.171, 8.099], [7.764, 7.764, 12.289], [9.766, 10.467, 7.81], [10.013, 8.867, 11.362], [0.516, 5.981, 14.621], [5.416, 7.846, 9.825], [3.033, 1.259, 9.566], [4.922, 3.388, 9.433], [9.683, 6.281, 11.132], [3.003, 5.303, 5.266], [2.064, 6.485, 7.43], [9.51, 10.416, 11.761], [8.168, 2.484, 12.873], [2.435, 2.981, 9.637], [6.109, 4.165, 13.051], [3.913, 1.186, 6.539], [8.878, 7.655, 11.145], [6.397, 4.075, 9.621], [6.208, 9.81, 11.589], [1.657, 5.797, 11.984], [9.46, 9.825, 6.32], [6.104, 5.439, 15.421], [7.665, 1.368, 8.152], [1.809, 9.397, 6.062], [8.175, 7.898, 9.718], [6.841, 5.403, 7.044], [6.835, 9.361, 8.071], [8.38, 10.203, 12.864], [0.689, 3.18, 9.974], [6.793, 7.977, 8.926], [0.389, 10.054, 5.537], [3.007, 0.001, 5.829], [5.033, 0.422, 11.668], [3.948, 2.685, 5.82], [3.588, 4.23, 9.157], [1.074, 7.456, 8.265], [0.328, 6.162, 5.499], [9.141, 1.09, 8.826], [9.542, 6.713, 6.377], [3.806, 10.212, 12.45], [3.537, 4.511, 7.593], [4.454, 0.856, 10.202], [5.633, 1.738, 12.356], [0.675, 4.763, 9.668], [3.166, 1.264, 7.984], [1.465, 8.93, 7.625], [0.57, 2.857, 11.511], [4.308, 6.909, 12.065], [2.218, 7.992, 5.3], [0.385, 0.483, 12.434], [6.776, 2.908, 12.268], [8.254, 5.712, 6.264], [1.845, 0.437, 10.164], [6.946, 0.243, 7.201], [0.972, 2.009, 12.867], [9.949, 8.779, 22.94], [2.945, 2.282, 21.371], [8.194, 4.686, 23.366], [8.198, 0.872, 21.851], [9.943, 2.284, 21.368], [4.696, 0.872, 21.854], [4.867, 4.902, 18.26], [8.109, 1.194, 19.701], [2.946, 7.53, 21.354], [1.197, 9.924, 23.372], [8.425, 8.9, 19.136], [8.2, 9.928, 23.372], [9.947, 5.002, 21.552], [6.448, 8.781, 22.944], [6.446, 10.256, 21.562], [1.199, 6.117, 21.834], [3.176, 6.197, 17.749], [6.701, 3.87, 18.137], [4.694, 9.927, 23.377], [4.815, 8.846, 19.464], [9.952, 7.53, 21.352], [2.948, 3.535, 22.952], [6.446, 3.538, 22.947], [8.195, 2.242, 23.323], [2.849, 2.352, 19.234], [9.945, 3.536, 22.95], [9.948, 10.256, 21.556], [6.237, 6.504, 17.668], [4.587, 10.261, 17.963], [6.159, 7.58, 15.773], [4.698, 2.24, 23.328], [3.417, 3.679, 17.5], [6.629, 7.886, 19.166], [1.197, 0.871, 21.85], [1.319, 10.01, 16.946], [1.288, 6.503, 19.609], [1.197, 7.481, 23.31], [9.926, 7.408, 19.226], [1.197, 4.68, 23.368], [1.582, 4.951, 17.801], [8.847, 3.923, 15.529], [2.969, 8.967, 17.706], [6.447, 5.003, 21.546], [8.2, 7.488, 23.305], [6.442, 2.283, 21.367], [2.949, 5.0, 21.554], [3.12, 7.604, 19.214], [8.198, 6.121, 21.832], [5.443, 2.831, 15.285], [4.698, 4.684, 23.368], [8.166, 6.35, 19.554], [2.947, 8.778, 22.942], [2.456, 2.133, 13.338], [9.867, 0.267, 19.167], [1.193, 2.237, 23.324], [4.71, 6.318, 19.737], [1.321, 3.76, 16.181], [6.065, 1.193, 17.638], [6.449, 7.533, 21.353], [8.205, 7.118, 15.786], [1.416, 3.729, 19.233], [4.184, 7.718, 15.123], [0.502, 9.047, 18.803], [1.208, 0.999, 19.769], [4.7, 7.487, 23.305], [4.689, 0.28, 15.633], [6.361, 2.256, 19.286], [2.947, 10.255, 21.558], [10.196, 6.094, 17.466], [4.651, 0.989, 19.687], [4.697, 6.119, 21.833], [3.608, 9.519, 14.417], [3.101, 2.356, 15.57], [10.038, 7.13, 15.713], [2.18, 0.137, 15.228], [10.505, 2.579, 14.052], [2.924, 1.084, 17.6], [3.794, 4.528, 14.448], [6.305, 8.95, 14.156], [2.796, 6.356, 13.746], [8.69, 2.308, 14.596], [0.079, 4.252, 14.987], [7.937, 0.933, 15.384], [8.017, 5.24, 17.104], [2.146, 8.461, 13.438], [3.622, 5.644, 9.894], [1.918, 9.161, 11.53], [6.102, 8.939, 17.261], [4.663, 3.517, 19.662], [6.259, 1.228, 15.817], [0.448, 8.597, 15.97], [10.314, 0.751, 17.379]]}, "notes_on_the_results": {"known_limit": "Where our DFT code holds a lanthanide's 4f shell in the core, it uses pslibrary's PAW files with an added f projector. That projector was set by agreement with VASP, so a repeat in VASP isn't wholly independent. "}, "run_times": ["melt and quench of 2 cells with the learned potential PET-MAD, 64 runs (164 atoms): 2,379 to 7,115 s each on 4 vCPUs (AMD EPYC, Intel Xeon).", "r²SCAN relaxation in our DFT code, 128 runs (164 atoms): 133 to 1,207 s each on 16 vCPUs (AMD EPYC, Intel Xeon).", "HSE06 single point in our DFT code, 4 runs (164 atoms): 446 to 975 s each on 16 vCPUs (AMD EPYC, Intel Xeon)."]}